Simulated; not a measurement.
{"formula": "Co3As", "space_group": "Cmcm", "property": "optical response and colour of a metal", "method": {"name": "r²SCAN", "program": "dft", "known_error": "In our tests on 21 metals, its reflectance near 633 nm missed the measured one by 4 percentage points in the median, but by 19 to 28 in copper, TiN and AuAl₂, and in an earlier test by 38 in VN."}, "notes": ["The spectrum is that of independent particles, without local fields or spin–orbit coupling. The free electrons' damping isn't calculated, but taken as 0.1 eV. The transitions between bands are smeared by 0.1 eV, and their lifetimes, which would smooth peaks and dips, are left out.", "A reflectance is a flat surface's at normal incidence, and the colour is that of its mirror reflection in daylight. They and ε are means over polarisations. The film is free-standing and has that mean ε, and the sunlight is AM1.5G. The sphere is far smaller than the wavelength, and a value for a range is a mean over photon energy.", "These are the figures of the magnetic order that is given, and can change much with that order. The plasma energy and colour can be far off if the moments are false.", "The lowest plasmon is taken as the first energy at which ε₁ rises through zero with an ε₂ under 2, or under 5 if that zero is sharp. The strongest peak of energy loss can lie far higher. Over 8 eV ε₁ often grazes zero, so the plasmon can be many eV wide, and another zero could have counted. Its energy hasn't been tested against measurement.", "The remaining notes are on the crystal's structure and ground state.", "r²SCAN puts the magnetic metals Cr, Fe and Co too low in energy beside many of their compounds, so one that has been made can seem unstable, most of all where that element is among its competing phases.", "r²SCAN can give a metal moments that are too large, or that the real one lacks, and can choose the wrong order."], "structure": {"cell": {"a": 3.562, "b": 15.237, "c": 3.547}, "sites": [["Co", "4c", 0, 0.0544, 0.25], ["Co", "4c", 0, 0.4467, 0.25], ["Co", "4c", 0, 0.6852, 0.25], ["As", "4c", 0, 0.8378, 0.25]], "relaxed_in": "r²SCAN", "starting_structure": "a guess, made by putting other elements into another crystal's structure, and relaxing or resizing it with learned potentials"}, "values": {"unscreened_plasma_energy_of_free_electrons_eV": 4.68, "least_unscreened_plasma_energy_over_polarisations_eV": 3.49, "polarisation_of_plasmon_and_onset": "along c", "lowest_plasmon_eV": 18.54, "interband_onset_eV": null, "reflectance_percent": {"450 nm": 58, "550 nm": 60, "633 nm": 62, "650 nm": 63}, "permittivity_at_633_nm": {"ε1": -7.4, "ε2": 23}, "interband_ε2": {"0.5 eV": 58, "0.75 eV": 54, "1 eV": 45, "1.25 eV": 37, "1.5 eV": 32, "2 eV": 22, "3 eV": 12, "5 eV": 7.0}, "plasmonic_quality_−ε1/ε2_at_633_nm": 0.32, "colour_CIELAB": {"L*": 82, "a*": 0, "b*": 2, "C*": 2}, "sunlight_absorbed_by_an_opaque_piece_percent": 36, "daylight_through_a_10_nm_film_percent": 21, "width_of_hyperbolic_range_eV": 0.0, "absorption_of_a_small_sphere_in_water_um2_per_um3": {"400 to 700 nm": 16, "700 to 1350 nm": 4.0}, "mean_interband_ε2_from_800_to_2500_nm": 45}, "ground_state": {"method": "r²SCAN", "program": "dft", "energy_above_hull_meV_per_atom": 137, "magnetic_order": "ferromagnetic"}, "notes_on_the_results": {"notes": ["The free electrons' plasma energy is 4.68 eV (5.0 along a, 3.5 along b and 5.3 along c). The plasmon is given for light polarised along c, where the crystal conducts best. That polarisation's ε₁ first rises through zero at 6.28 eV, but with an ε₂ of 6.0 that is too damped to count as a plasmon. The lowest zero that is sharp, or has little loss, is the plasmon at 18.54 eV.", "For light polarised along c, the ε₂ of the transitions between bands is already over 1 at 0.3 eV, the lowest energy that is looked at, so no onset is given. A clear window, in which it stays under 1 just above the plasmon, is looked for only where the plasmon lies under 5 eV.", "At 633 nm, depending on the polarisation, it reflects 61% along a, 65% along b and 60% along c, a contrast of 5 points.", "The absorption of a small sphere of it in water has no strong, clear peak between 0.5 and 5 eV, but rises to 68 μm² per μm³ by 5 eV. The sphere's plasmon needs ε₁ near −3.5 and a small ε₂.", "From 5.26 eV to 6.32 eV, ε₁ is negative for one polarisation and positive for another, and that is the widest of several such stretches. But to count as hyperbolic it has to be larger in size than ε₂ in both, and no such range is 0.05 eV wide. Within that stretch it comes nearest at 5.70 eV, where ε is −0.07 + 6.2i along a, 0.42 + 6.2i along b and −0.39 + 6.1i along c."]}, "run_times": {"this_property": ["r²SCAN single point with independent-particle optics (8 atoms, 896 k-points, 224-point k-mesh for the optics, 136 bands, k·p interpolation between the k-points, spin-polarised): 74 s on 16 vCPUs (Intel Xeon)."]}}